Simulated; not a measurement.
{"formula": "Sc4Co3Ag", "space_group": "P4/mmm", "property": "magnetocrystalline anisotropy and orbital moments", "method": {"name": "r²SCAN with spin–orbit coupling, in the projected form, by second variation, summed by tetrahedra", "program": "dft", "known_error": "On 20 ferromagnetic metals in our tests, given their measured structures and orders, it had the measured easy direction for 16 and the anisotropy constant within a factor of two for 10, but another order can reverse its sign. r²SCAN has no unique form for spins that can tilt. On 60 random magnets with small cells, in the DFT code but with smearing, older PAW data and coarser k-meshes, the spin–orbit part in its multicollinear form, which we trust less, differed from the projected form's by a median of 21%, and had the other sign for 6. In the projected form, second variation came within 10% of self-consistent runs for 56 of the 58 of those that had both."}, "notes": ["The anisotropy is for 0 K, and includes the dipolar energy. We haven't tested the orbital moments against measurements.", "The remaining notes are on the crystal's structure and ground state.", "r²SCAN puts the magnetic metals Cr, Fe and Co too low in energy beside many of their compounds, so one that has been made can seem unstable, most of all where that element is among its competing phases.", "r²SCAN can give a metal moments that are too large, or that the real one lacks, and can choose the wrong order."], "caution": "Some of these results are doubtful; see the notes after them.", "values": {"anisotropy_constant_MJ_per_m3": 0.044, "anisotropy_energy_meV_per_magnetic_atom": 0.012, "easy_axis": "c", "direction_is_clear_of_the_k_point_error": false, "orbital_moments_μB": {"spins along c": {"Sc1": -0.009, "Sc2": -0.007, "Co1": 0.042, "Co2": 0.043}, "spins along a": {"Sc1": -0.009, "Sc2": -0.004, "Co1": 0.042, "Co2": 0.046}}}, "structure": {"cell": {"a": 3.163, "c": 13.334}, "sites": [["Sc", "2g", 0, 0, 0.1167], ["Sc", "2g", 0, 0, 0.3496], ["Co", "1c", 0.5, 0.5, 0], ["Co", "2h", 0.5, 0.5, 0.239], ["Ag", "1d", 0.5, 0.5, 0.5]], "relaxed_in": "r²SCAN", "starting_structure": "a guess, made by putting other elements into another crystal's structure, and relaxing or resizing it with learned potentials"}, "ground_state": {"method": "r²SCAN", "program": "dft", "energy_above_hull_meV_per_atom": 1, "magnetic_order": "antiferromagnetic"}, "notes_on_the_results": {"notes": ["In the calculated order, spins are parallel out to 6.37 Å, and opposed in all of the Co2–Co2 pairs at 6.96 Å and in none of the Co1–Co1 pairs at 7.07 Å. An element's sites are numbered as they come in the structure. The real crystal's pattern can be another.", "Spin–orbit coupling is added to the collinear state by second variation. In r²SCAN the spin moments within atomic spheres are Sc1 ±0.37, Sc2 ±0.24, Co1 ±1.22, Co2 ±1.29 μB. The magnetic atoms are taken to be those of Co1 and Co2.", "The easy axis comes out as c. Spins at right angles to it, along a, cost 0.0123 meV per magnetic atom more, so K = 0.044 MJ/m³, to within about 0.050 from the k-points and how they are summed. K is too near its error, so which direction is easier isn't settled.", "In meV per magnetic atom, the energy along a less that along c is made of −0.0029 from spin–orbit coupling in second variation with smearing, +0.0183 from removing the smearing and −0.0031 from the dipolar fields between the atoms (without a sample's shape). Half the change in each element's spin–orbit energy is Sc −0.0005, Co −0.0142, Ag +0.0118. That splits what two elements cause together equally between them, and would add up to the first part if second order were exact. The shares leave out what removing the smearing adds, so they are at best a rough guide to which element causes the anisotropy.", "Orbital moments are means over a site's atoms, projected on orthogonalised (Löwdin) atomic orbitals, in second variation, and positive where parallel to the atom's spin.", "The elements' parts nearly cancel, so second variation may be far off a self-consistent result.", "The dipolar part is summed over the spin density of the run without spin–orbit coupling. It leaves out each atom's field on itself, taking an atom to be all the points that lie nearest to it. With touching spheres as the atoms, it would be −0.0033 meV per magnetic atom, in place of −0.0031.", "In its projected form, r²SCAN sees the spin density only along the direction that is being tested, so a tilt of the spins away from that direction has no exchange field.", "The finest k-mesh has 1,296 points. The directions' energies are summed on it by tetrahedra, which have no smearing but converge more slowly with the k-mesh. The density, the spin and orbital moments and the elements' shares have a Gaussian smearing of 0.1 eV. The PAW data and the cutoff, of 561 eV, are the defaults of the DFT code."]}, "run_times": {"this_property": ["r²SCAN single point (16 atoms, 162 k-points, spin-polarised): 32 s on 8 vCPUs (Intel Xeon).", "NumPy and SciPy, dipolar sum over the spin density: 8 s on 8 vCPUs (Intel Xeon).", "r²SCAN single point with force-theorem magnetic anisotropy, continued from the converged state, 2 runs (16 atoms, 162 k-points, spin-polarised): 86 s and 4.2 min (1,296-point k-mesh for the non-self-consistent bands) on 8 vCPUs (Intel Xeon).", "Together these used 51 vCPU-minutes."]}}